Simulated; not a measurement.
{"formula": "HfZrIn", "space_group": "I4mm", "property": "Bader charges", "method": {"name": "r²SCAN, with Bader's analysis of the density", "program": "our DFT code", "known_error": "In our tests on over 100 crystals, our DFT code's and VASP's mean charges of an element differed by 0.01 e in the median, and by about 0.3 e at most, in perchlorates, where our DFT code's match a calculation with all the electrons."}, "notes": ["A Bader charge is not an oxidation state: in a salt it's usually smaller, and in an alloy it also counts how the atoms share the space.", "Our own script averages the atoms' charges, and gives any maximum of the density on a bond between two like atoms of a non-metal or metalloid to those atoms.", "Electrons between the atoms, as in an electride, count as an atom's unless the density has a maximum there.", "The values leave out spin–orbit coupling."], "structure": {"cell": {"a": 3.51, "c": 10.898}, "sites": [["Hf", "2a", 0, 0, 0], ["Zr", "2a", 0, 0, 0.331], ["In", "2a", 0, 0, 0.6631]], "relaxed_in": "r²SCAN", "starting_structure": "a calculated one from the Alexandria database"}, "values": {"mean_charges_e": {"Hf": 0.29, "Zr": 0.84, "In": -1.13}, "mean_basin_volumes_Å3": {"Hf": 21.8, "Zr": 18.6, "In": 26.7}}, "ground_state": {"method": "r²SCAN", "program": "our DFT code", "energy_above_hull_meV_per_atom": 41, "magnetic_order": "none"}, "run_times": {"this_property": ["Our DFT code, r²SCAN single point with Bader charges (3 atoms, 3,200 k-points): 26 s on 4 vCPUs (AMD EPYC)."]}}